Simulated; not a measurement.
{"formula": "Sc8Fe2Ga", "space_group": "C2/m", "property": "plasma frequency and Fermi velocity", "method": {"name": "r²SCAN", "program": "The DFT code and BoltzTraP2 26.3.1", "known_error": "In our tests on 28 metals, its plasma frequencies missed the measured ones by 13% in the median and were mostly too high, most of all in the magnets Fe and FeSn, at 1.7 and 2.6 times the measured."}, "notes": ["BoltzTraP2 interpolated the bands from 923 irreducible k-points. The sums over the Fermi surface are at 300 K, without spin–orbit coupling. The plasma frequency is Drude's, unscreened. All electrons are taken to have one mean free path λ, which isn't calculated. Correlations that make electrons heavier are left out.", "These are the figures of the magnetic order that is given, and can change much with that order.", "The remaining notes are on the crystal's structure and ground state.", "r²SCAN puts the magnetic metals Cr, Fe and Co too low in energy beside many of their compounds, so one that has been made can seem unstable, most of all where that element is among its competing phases.", "r²SCAN can give a metal moments that are too large, or that the real one lacks, and can choose the wrong order."], "structure": {"cell": {"a": 8.138, "b": 12.235, "c": 4.861, "beta": 105.71}, "sites": [["Sc", "4g", 0, 0.2384, 0], ["Sc", "4i", 0.3786, 0, 0.1923], ["Sc", "8j", 0.1983, 0.1335, 0.5871], ["Fe", "4h", 0, 0.3155, 0.5], ["Ga", "2a", 0, 0, 0]], "relaxed_in": "r²SCAN", "starting_structure": "a calculated one from the Alexandria database"}, "values": {"plasma_frequency_eV": 1.31, "rms_fermi_velocity_1e5_m_per_s": 1.59, "resistivity_times_mean_free_path_1e-16_ohm_m2": 49.6, "lowest_plasma_frequency_eV": 1.19, "highest_plasma_frequency_eV": 1.43, "resistivity_times_mean_free_path_along_best_axis_1e-16_ohm_m2": 45.3, "resistivity_times_mean_free_path_along_worst_axis_1e-16_ohm_m2": 56.0}, "ground_state": {"method": "r²SCAN", "program": "dft", "energy_above_hull_meV_per_atom": 146, "magnetic_order": "antiferromagnetic"}, "notes_on_the_results": {"notes": ["The plasma frequency is 1.43 eV at 11° from a, 1.30 along b and 1.19 at 11° from the normal to the ab plane, with a root mean square of 1.31. On their own k-mesh, these sums have 0.55 states per eV and atom at the Fermi level.", "The resistivity times λ is 45.3 × 10⁻¹⁶ Ω m² at 6° from a, 48.7 along b and 56.0 at 6° from the normal to the ab plane, with a harmonic mean of 49.6."]}, "run_times": {"this_property": ["r²SCAN single point with band energies, 9 runs (22 atoms, 192 k-points, spin-polarised): from 2.0 min (bands at 53 k-points) to 7.8 min (bands at 320 k-points) on 16 vCPUs (Intel Xeon), summing to 52 min.", "BoltzTraP2, band interpolation and Boltzmann transport, 4 runs (22 atoms, 26 bands): from 4 s (53 irreducible k-points) to 8 s (923 irreducible k-points) on 4 vCPUs (Intel Xeon), summing to 20 s.", "Together these used 14 vCPU-hours."]}}